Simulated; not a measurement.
{"formula": "Rb3In2Bi3", "space_group": "Cmcm", "property": "Bader charges", "method": {"name": "r²SCAN+rVV10, with Bader's analysis of the density", "program": "our DFT code", "known_error": "In our tests on over 100 crystals, our DFT code's and VASP's mean charges of an element differed by 0.01 e in the median, and by about 0.3 e at most, in perchlorates, where our DFT code's match a calculation with all the electrons."}, "notes": ["Sites are numbered by element in the order of the structure's list, and are given only where an element's atoms differ by 0.05 e or more.", "A Bader charge is not an oxidation state: in a salt it's usually smaller, and in an alloy it also counts how the atoms share the space.", "Our own script averages the atoms' charges, and gives any maximum of the density on a bond between two like atoms of a non-metal or metalloid to those atoms.", "Electrons between the atoms, as in an electride, count as an atom's unless the density has a maximum there.", "The values leave out spin–orbit coupling."], "caution": "The crystal's structure or ground state is in some doubt; see the notes after the results.", "values": {"mean_charges_e": {"Rb": 0.72, "In": 0.19, "Bi": -0.85}, "charges_of_unlike_sites_e": {"Bi1": -1.01, "Bi2": -0.76}, "mean_basin_volumes_Å3": {"Rb": 30.5, "In": 31.1, "Bi": 49.9}}, "structure": {"cell": {"a": 4.997, "b": 14.362, "c": 17.04}, "sites": [["Rb", "4c", 0, 0.1477, 0.25], ["Rb", "8f", 0, 0.4366, 0.1099], ["In", "8f", 0, 0.2602, 0.5952], ["Bi", "4c", 0, 0.8424, 0.25], ["Bi", "8f", 0, 0.1323, 0.0454]], "relaxed_in": "r²SCAN+rVV10", "starting_structure": "a calculated one from the Alexandria database"}, "ground_state": {"method": "r²SCAN+rVV10", "program": "our DFT code", "energy_above_hull_meV_per_atom": 14, "magnetic_order": "none"}, "notes_on_the_results": {"notes": ["The remaining notes are on the crystal's structure and ground state.", "The ground state's bands, in r²SCAN+rVV10, touch or overlap only slightly, and that functional can close a real gap.", "Spin–orbit coupling takes the ground state's density of states at the Fermi level from 0.06 to 0.03 per eV per atom."]}, "run_times": {"this_property": ["Our DFT code, r²SCAN+rVV10 single point with Bader charges (16 atoms, 180 k-points): 27 s on 16 vCPUs (Intel Xeon)."]}}